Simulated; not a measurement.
{"property": "capture of carriers at a defect's level", "host": "wurtzite GaN", "formula": "GaN", "space_group": "P6_3mc", "defect": "P on a site of N next to a vacancy of N", "symbol": "P_N–v_N", "level": "(0/-1)", "series": ["Capture at the levels of P_N–v_N in wurtzite GaN", "Capture at the (0/-1) level of P_N in wurtzite GaN, alone and with a neighbouring defect", "Capture at the (0/-1) level of v_N in wurtzite GaN, alone and with a neighbouring defect"], "method": "Every value is calculated by DFT, and not measured, in our plane-wave PAW DFT code. Each is under its method's name: the screened hybrid HSE06; DD-r²SCAN, which is r²SCAN with a share of 1/ε∞ = 0.184 of unscreened exact exchange; the middle-range hybrid HISS; or plain r²SCAN, whose gap is too narrow. The cell has 156 sites, on r²SCAN's lattice, with one mean-value k-point and smooth cutoffs centred on 480 eV (HSE06 and HISS) and 510 eV (DD-r²SCAN and r²SCAN). Each charge's start came from a search of many sites, shapes and spins in r²SCAN and HSE06, on an earlier build. HSE06 relaxed those starts. To find two states that a downhill path joins, one charge's structure is then given the other charge and relaxed. Each method relaxed both states at those spins, and followed each along the line through the minima, with closed shells kept unpolarised. Lower electronic states were searched for at both minima's structures, and not at the other points. The points take a looser SCF tolerance than the default, which moved a test's energy by under 0.2 meV. Where the carrier leaves its orbital on the defect, the difference of the two curves is extended as a straight line. Levels have Kumagai and Oba's correction (Phys. Rev. B 89, 195205), and count from that method's own band edges. The ions beyond the cell are added, as a second vibration that a point charge displaces, to the relaxation energies, Huang–Rhys factors, light, barriers and cross-sections. Cross-sections follow Alkauskas, Yan and Van de Walle (Phys. Rev. B 90, 075202), on each method's anharmonic curves. All take HSE06's electron–phonon coupling with the bands within 26 meV of the edge, uncorrected for the cell's charge, and a point charge's Sommerfeld factor at HSE06's harmonic mean mass. That analysis is by our own code. There is no spin–orbit coupling, dispersion term, vibrational entropy or narrowing of the gap by vibrations.", "lab_check": {"result": "This kind missed most of the marks that were set before it was compared with measurements. Only its levels passed. The figures are HSE06's, mostly for Si, Ge and GaN, and no gate oxide or silicon nitride was checked.", "levels": "Passed in HSE06 and DD-r²SCAN, and missed in the other two. 55 of 57 were found, and missed by 0.13 eV on average (10% of the gap), and by up to 0.67. DD-r²SCAN's missed by 0.13, HISS's by 0.18 and r²SCAN's by 0.28. Differences within a host missed by 0.14 eV, which is 90% of their mean size, though those over 0.2 eV had the right sign in 93% of pairs. The only three in oxides (Ga₂O₃ and ZnO) were all about 0.4 eV too shallow (34 to 71% of their depth). HSE06's gaps of GaN and AlN are 8% too narrow, and the other hybrids' 5 to 16% too wide. Oxides' gaps may be further off.", "relaxation_energies": "Missed. 20 were too large by 0.17 eV on average (53% of the measured mean), as an offset and not a factor, and the other hybrids' were larger still. In GaN about 0.07 eV of that comes from how the measured ones are defined. Changes within a host were good to 28%, and those over 0.1 eV had the right sign in 96% of pairs. Ten phonon energies were 37% too low, largely as they leave out the ions beyond the cell.", "light": "Missed. All 16 energies were too low, by 0.45 eV on average (17%; DD-r²SCAN's missed by 12% and HISS's by 11%) and by up to 1.3 in ZnO, though changes over 0.2 eV within a host all had the right sign. Ten widths in GaN were within 11% on average, but their order was unreliable.", "cross_sections": "Missed badly. 30 of 44 got a value. The 16 that release under three times their relaxation energy were off by a median factor of 10, and by up to 10⁵. The other 14 were off by a median factor of about 6,000, and by up to 10¹⁰ or more, nearly all too low, as were all 7 at attractive centres.", "barriers": "Missed. The cross-sections' own had a value for only 11, which missed by 0.02 eV on average, or as much as their size. Of the 16 classical barriers on the curves, 8 were under 0.1 eV, and the rest were 0.12 to 2.3 eV. So a high barrier or a small cross-section here doesn't show that the real capture is slow."}, "known_error": "A random sample, of 69 levels of 25 defects, was repeated in HSE06 in a cell about twice as large, at one k-point. In gaps over 2 eV the levels moved by 0.3% of the gap on average, the relaxation energies by 1.5% of their mean and the barriers by 5% of theirs. In narrower gaps those were 1.3%, 7% and 27%, the last mostly in a few cases. Cross-sections typically moved under twofold, but at worst by over 10⁵ (in Ge). By the later, fuller set of those repeats, about one in nine distances between the minima, and one in seven Huang–Rhys factors, moved by 10% or more. Searching 26 crossings in all coordinates changed their barriers by about 20% of their mean, and lowered 5 by over 0.1 eV. In a small cell, VASP's HSE06 repeated 172 sums of the two relaxation energies to 0.3% of their mean in the wider gaps, and to 0.5% in the narrower. In one more it ended in another electronic state, and was 55% higher. A barrier that rests on an extended curve is rough. Searching 61 defects again, with three times the random moves, found a lower state at 7 of their 183 stable charges (4%).", "definitions": "Q is the mass-weighted distance along the straight line from the higher charge's minimum (x = 0) to the lower's (x = 1). A charge's relaxation energy is its energy at the other's structure above its own minimum. Its phonon energy is from the cell's curvature along Q about that minimum, and its Huang–Rhys factor counts the phonons in its relaxation. A barrier on the curves is the least classical energy at which the two states meet, with the carrier at its band's edge. Tunnelling or a crossing off the line can make a real activation energy far lower, and a repulsive centre's field adds to it. Marcus's is (released − λ)²/4λ, for the mean relaxation energy λ, where the two are within twofold. A capture is inverted if it releases more than the final charge's relaxation energy. Light's energies are vertical ones, between the level and that band's edge. They're given where they lie in the gap and both charges keep the carrier on the defect, and don't show that it glows. A width is at half height, for a Gaussian. It takes one vibration along the line for all those in the cell, and so is narrower than they would give wherever soft and stiff ones both take part. A cross-section is for direct capture by many phonons alone, into one final structure, and is the coefficient over √(3kT/m), with the density-of-states mass. It leaves out capture through excited or hydrogen-like states, other vibrations, Auger capture and light, so a real one can be far larger. The carrier is taken to be in its band, though many oxides trap holes by themselves. A host's atom between the sites, with an empty site beside it, has sometimes just swung aside by about 1 Å, with its bonds whole. A small v is a vacancy.", "band_gap_eV": {"HSE06": 3.21, "DD-r²SCAN": 3.69, "HISS": 4.06, "r²SCAN": 2.36}, "level_above_valence_band_eV": {"HSE06": 2.84, "DD-r²SCAN": 3.12, "HISS": 3.3, "r²SCAN": 2.28}, "distance_between_the_minima_u½Å": {"HSE06": 2.57, "DD-r²SCAN": 2.65, "HISS": 2.73, "r²SCAN": 2.55}, "longest_move_of_an_atom_Å": {"HSE06": 0.16, "DD-r²SCAN": 0.17, "HISS": 0.18, "r²SCAN": 0.16}, "part_of_each_relaxation_energy_from_ions_beyond_the_cell_eV": 0.14, "states": [{"charge": 0, "net_spin_μB": 1, "structure_in_HSE06": "One P lies on a 4-fold site of N, with 4 Ga at 2.21 to 2.26 Å. A 4-fold site of N is empty, 3.00 Å from the P. Of the host's other atoms, these have drawn together: Ga–Ga from 3.18 to 2.65 Å.", "relaxation_energy_eV": {"HSE06": 0.7, "DD-r²SCAN": 0.73, "HISS": 0.79, "r²SCAN": 0.65}, "phonon_energy_meV": {"HSE06": 26, "DD-r²SCAN": 26, "HISS": 26, "r²SCAN": 25}, "Huang_Rhys_factor": {"HSE06": 23.0, "DD-r²SCAN": 24.0, "HISS": 26.0, "r²SCAN": 22.0}}, {"charge": -1, "net_spin_μB": 0, "structure_in_HSE06": "One P lies on a 4-fold site of N, with 4 Ga at 2.22 to 2.30 Å. A 4-fold site of N is empty, 2.94 Å from the P. Of the host's other atoms, these have drawn together: Ga–Ga from 3.18 to 2.50 Å and Ga–Ga from 3.18 to 2.66 Å.", "relaxation_energy_eV": {"HSE06": 0.69, "DD-r²SCAN": 0.73, "HISS": 0.8, "r²SCAN": 0.63}, "phonon_energy_meV": {"HSE06": 29, "DD-r²SCAN": 29, "HISS": 29, "r²SCAN": 28}, "Huang_Rhys_factor": {"HSE06": 21.0, "DD-r²SCAN": 22.0, "HISS": 24.0, "r²SCAN": 19.0}}], "electron_capture": {"reaction": "P_N–v_N(0) + e⁻ → P_N–v_N(-1)", "centre": "neutral", "energy_released_eV": {"HSE06": 0.37, "DD-r²SCAN": 0.57, "HISS": 0.76, "r²SCAN": 0.09}, "barrier_on_the_curves_eV": {"HSE06": 0.04, "DD-r²SCAN": 0.01, "HISS": 0.0}, "Marcus's_barrier_eV": {"HSE06": 0.04, "DD-r²SCAN": 0.01, "HISS": 0.0, "r²SCAN": 0.12}, "absorbed_light_that_frees_the_carrier_eV": {"HSE06": 1.07, "DD-r²SCAN": 1.3, "HISS": 1.55, "r²SCAN": 0.73}, "doubts_on_the_cross_section": "With the coupling at P_N–v_N(0) instead, HSE06 gives 3.7e-15 cm².", "direct_multiphonon_cross_section_at_300_K_cm²": {"HSE06": 2.1e-16, "DD-r²SCAN": 7.9e-16, "HISS": 1.2e-15, "r²SCAN": 5.6e-18}, "its_range_among_the_hybrids_in_decades": 0.8, "in_HSE06": {"coupling_eV_per_u½Å": 0.012, "coupling_taken_at": "P_N–v_N(-1)", "Sommerfeld_factor_at_300_K": 1.0, "coefficient_at_300_K_cm³_per_s": 5.6e-09, "cross_section_cm²": {"150 K": 2.2e-16, "450 K": 2e-16}, "its_activation_energy_near_300_K_eV": 0.0}}, "hole_capture": {"reaction": "P_N–v_N(-1) + h⁺ → P_N–v_N(0)", "centre": "attractive", "energy_released_eV": {"HSE06": 2.84, "DD-r²SCAN": 3.12, "HISS": 3.3, "r²SCAN": 2.28}, "barrier_on_the_curves_eV": {"DD-r²SCAN": "over 2.5", "HISS": "over 2.5"}, "Marcus's_barrier_eV": {"HSE06": 1.66, "DD-r²SCAN": 1.96, "HISS": 1.96, "r²SCAN": 1.06}, "emitted_light_eV": {"HSE06": 2.14, "DD-r²SCAN": 2.39, "HISS": 2.51, "r²SCAN": 1.63}, "its_width_at_0_K_eV": {"HSE06": 0.39, "DD-r²SCAN": 0.4, "HISS": 0.41, "r²SCAN": 0.38}, "doubts_on_the_cross_section": "In HSE06 the capture releases over three times its relaxation energy, where one vibration gives far too little, and other routes usually take over. An attractive centre often captures much faster through its hydrogen-like states.", "direct_multiphonon_cross_section_at_300_K_cm²": {"HSE06": "under 1e-24", "DD-r²SCAN": "under 1e-24", "HISS": "under 1e-24", "r²SCAN": 1.3e-23}, "in_HSE06": {"coupling_eV_per_u½Å": 0.015, "coupling_taken_at": "P_N–v_N(0)", "Sommerfeld_factor_at_300_K": 12.0}}, "agreement_between_methods": {"the_level_lies": {"in the gap's upper half": "HSE06, DD-r²SCAN, HISS and r²SCAN"}, "the_lower_barrier_on_the_curves_is": {"the electron's": "HSE06, DD-r²SCAN, HISS and r²SCAN"}, "the_electron's_capture_is": {"not inverted": "HSE06, DD-r²SCAN, HISS and r²SCAN"}, "the_hole's_capture_is": {"inverted": "HSE06, DD-r²SCAN, HISS and r²SCAN"}, "range_of_λ_among_the_hybrids_as_percent_of_its_mean": 14}, "atoms_in_HSE06": {"orbital_that_takes_the_carrier": "By Löwdin's projections at x = 0.5 and one k-point, which can make like atoms differ, it has 16% on Ga3 (mostly p), 16% on Ga2 (mostly p), 14% on Ga1 (mostly p), 11% on Ga4 (mostly p) and 7% on N4 (mostly p), and 6% on the half of the atoms that is furthest from the defect.", "bonds_and_near_distances_that_change_most_Å_from_0_to_-1": ["Ga2–Ga3 2.970 → 2.656", "Ga1–Ga4 2.654 → 2.504", "Ga2–N2 1.986 → 2.081", "Ga3–N1 1.986 → 2.079", "N4–Ga8 1.926 → 1.891", "N3–Ga2 1.945 → 1.978", "Ga1–Ga3 3.155 → 3.123", "Ga1–Ga2 3.148 → 3.117", "Ga4–Ga3 3.210 → 3.188"], "shortest_distances_between_a_vacancy's_neighbours_Å": ["Ga–Ga 2.65 → 2.50 (3.18 in the perfect crystal)", "Ga–Ga 2.97 → 2.66 (3.18 in the perfect crystal)", "Ga–Ga 3.15 → 3.12 (3.18 in the perfect crystal)", "Ga–Ga 3.15 → 3.12 (3.18 in the perfect crystal)", "Ga–Ga 3.20 → 3.18 (3.18 in the perfect crystal)", "Ga–Ga 3.21 → 3.19 (3.18 in the perfect crystal)"], "columns": "atom | place at x = 0, in Å from the defect's middle | move to x = 1, in Å | moments at x = 0 and 1, in μB | Bader charges likewise", "nearest_atoms": ["P1 | 0.00 0.88 1.21 | 0.00 -0.02 -0.06 | 0.00 0.00 | -1.12 -1.13", "Ga1 | 0.00 0.86 -1.05 | 0.00 -0.01 -0.09 | 0.14 0.00 | 1.02 0.95", "Ga3 | 1.49 -1.87 -0.52 | -0.16 -0.03 0.03 | 0.15 0.00 | 1.27 1.13", "Ga4 | 0.00 -0.77 -3.14 | 0.00 0.08 0.03 | 0.11 0.00 | 1.22 1.15", "Ga5 | 0.00 -1.13 2.13 | 0.00 -0.01 0.00 | 0.01 0.00 | 1.52 1.51", "Ga6 | 1.76 1.96 2.06 | -0.02 -0.01 -0.02 | 0.00 0.00 | 1.51 1.51", "Ga7 | -1.76 1.96 2.07 | 0.02 -0.01 -0.01 | 0.00 0.00 | 1.51 1.50", "N1 | 3.09 -0.90 -1.19 | -0.06 -0.02 0.02 | 0.00 0.00 | -1.67 -1.67", "N2 | -3.09 -0.90 -1.19 | 0.06 -0.02 0.02 | 0.00 0.00 | -1.67 -1.67", "N3 | -1.59 -3.67 -1.22 | -0.01 -0.04 0.00 | 0.04 0.00 | -1.68 -1.69", "N4 | 0.00 1.05 -3.89 | 0.00 0.07 -0.07 | 0.07 0.00 | -1.68 -1.70", "Ga8 | -0.01 0.98 -5.82 | 0.00 0.02 -0.04 | 0.01 0.00 | 1.69 1.69"]}, "curves_in_HSE06": {"columns": "x | Q in u½Å | the cell's energy in eV above its own minimum, of P_N–v_N(0) | of P_N–v_N(-1). Brackets mark a point that the curve leaves out, as one charge's electrons are changing their state there or before it, and a dash one that wasn't obtained.", "points": ["-3.16 | -8.11 | 3.558 | –", "-1.76 | -4.53 | 1.231 | (2.388)", "-1.09 | -2.81 | 0.576 | (1.753)", "-0.51 | -1.32 | 0.133 | 1.118", "0.00 | 0.00 | 0.000 | 0.551", "0.25 | 0.64 | 0.033 | 0.323", "0.50 | 1.29 | 0.134 | 0.149", "0.75 | 1.93 | 0.306 | 0.039", "1.00 | 2.57 | 0.552 | 0.000", "1.92 | 4.94 | 2.170 | 0.627", "2.34 | 6.02 | 3.360 | 1.432", "2.75 | 7.07 | 4.871 | 2.643"]}, "host_crystal": {"primitive_cell_Å": ["3.1839 0.0000 0.0000", "-1.5920 2.7574 0.0000", "0.0000 0.0000 5.1846"], "supercell_matrix": [[3, -1, 1], [-2, -3, 2], [1, -2, -2]], "nearest_image_Å": 12.6, "means_over_directions_in_r²SCAN": {"optical_permittivity": 5.43, "static_permittivity": 9.95, "mean_longitudinal_optical_phonon_meV": 91}, "masses_of_one_band_and_valley_in_HSE06": {"electron": {"density_of_states": 0.2, "harmonic_mean": 0.2}, "hole": {"density_of_states": 1.4, "harmonic_mean": 0.51}}}, "run_times": ["HSE06 relaxation and search for lower electronic states in our DFT code, 3 runs (155 atoms): 21 to 27 s each on one H100.", "HSE06 in our DFT code: both charges' relaxations, the points of both curves, and the searches for lower electronic states (155 atoms): 176 s on one H100.", "HSE06 relaxation of the perfect supercell, and band edges in the primitive cell, in our DFT code (156 atoms): 19 s on one H200.", "HSE06 electron–phonon couplings with the band edges in our DFT code (155 atoms): 121 s on one H100.", "DD-r²SCAN in our DFT code: both charges' relaxations, the points of both curves, and the searches for lower electronic states (155 atoms): 224 s on one H100.", "DD-r²SCAN relaxation of the perfect supercell, and band edges in the primitive cell, in our DFT code (156 atoms): 17 s on one H200.", "HISS in our DFT code: both charges' relaxations, the points of both curves, and the searches for lower electronic states (155 atoms): 201 s on one H100.", "HISS relaxation of the perfect supercell, and band edges in the primitive cell, in our DFT code (156 atoms): 28 s on one H200.", "r²SCAN in our DFT code: both charges' relaxations, the points of both curves, and the searches for lower electronic states (155 atoms): 802 s on 32 vCPUs (AMD EPYC 9755).", "r²SCAN relaxation of the perfect supercell, and band edges in the primitive cell, in our DFT code (156 atoms): 12 s on one H200."]}